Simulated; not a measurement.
{"material": "Tl(0001) on SrVO₃(110) (cubic perovskite structure)", "family": "metal films on metallic oxides", "design": {"metal": "Tl(0001)", "substrate": "SrVO3(110)"}, "interface": "Tl(0001) on SrVO₃(110) (cubic perovskite structure)", "metal_structure": "hcp", "model": "A clean film on a clean face, at 0 K. It is strained to a common cell with at least six of its atoms to a layer, and never to a smaller one or a multiple of that, even where the two lattices match, so it usually meets the face at many different sites. The work of adhesion is the work to part them, or twice the metal's surface energy if that is less. The contact angle follows from it by the Young–Dupré equation.", "method": "r²SCAN+rVV10 with PAW at 450 eV, in the DFT code. The learned potential PET-MAD searched for the face's reconstruction and the film's placing, and DFT relaxed the lowest that it found, with the ceramic's lower half held and the film's outer layers rigid. There is no dipole correction. Each material's crystal and surface energy, and an insulator's band edges, were calculated once beforehand, and aren't among this design's timed runs.", "check_against_measurements": {"summary": "No measurement of wetting was found for these crystals, so the values are unchecked. On insulating oxides and halides, the same method's changes were 0.73 J/m² off, against 0.84 for predicting none.", "properties": {}}, "warnings": ["This face is polar, so half of its outermost plane was moved to the slab's other side. A real one may be compensated otherwise."], "caution": "Some of these results are doubtful; see the notes after them.", "work_of_adhesion_J_per_m2": 0.57, "work_to_part_J_per_m2": 0.57, "work_to_part_before_sides_relax_J_per_m2": 0.63, "work_to_part_by_PET_MAD_J_per_m2": 0.3, "given_back_as_sides_relax_J_per_m2": {"film": 0.02, "ceramic": 0.04}, "contact_angle_degrees": 77, "metal_surface_energy_J_per_m2": 0.47, "ceramic_surface_energy_mean_of_both_faces_J_per_m2": 1.66, "first_layer_above_highest_ceramic_atom_angstrom": 2.17, "first_layer_to_nearest_ceramic_atom": {"Tl–O": {"least_angstrom": 2.69, "mean_angstrom": 2.91, "film_atoms": 10, "film_atoms_near_the_least": 8, "near_means_within_angstrom": 0.35}, "Tl–V": {"least_angstrom": 3.36, "mean_angstrom": 3.87, "film_atoms": 10, "film_atoms_near_the_least": 3, "near_means_within_angstrom": 0.35}, "Tl–Sr": {"least_angstrom": 3.76, "mean_angstrom": 3.91, "film_atoms": 10, "film_atoms_near_the_least": 9, "near_means_within_angstrom": 0.35}}, "in_the_top_angstrom_of_a_cell_of_the_bare_face": "1 O", "area_angstrom2": 103.1, "film_principal_strains": [0.0356, -0.056], "angle_as_laid_between_film_shortest_in_plane_bond_and_face_shortest_repeat_degrees": 8.9, "k_mesh": [4, 2, 1], "crystals": ["SrVO₃ is indexed in Pm-3m, with a = 3.818 Å, as DFT relaxed it. It started from the Crystallography Open Database's entry 1512117, which PET-MAD relaxed first."], "structure_relaxed_by_PET_MAD": {"cell_angstrom": [[-5.399, 3.818, 0.0], [-10.798, -11.453, 0.0], [0.0, 0.0, 32.241]], "elements": ["O", "O", "O", "O", "O", "V", "V", "V", "V", "V", "O", "O", "O", "O", "O", "Sr", "Sr", "Sr", "Sr", "Sr", "O", "O", "O", "O", "O", "O", "O", "O", "O", "O", "V", "V", "V", "V", "V", "O", "O", "O", "O", "O", "Sr", "Sr", "Sr", "Sr", "Sr", "O", "O", "O", "O", "O", "O", "O", "O", "O", "O", "V", "V", "V", "V", "V", "O", "O", "O", "O", "O", "Sr", "Sr", "Sr", "Sr", "Sr", "O", "O", "O", "O", "O", "O", "O", "O", "O", "O", "V", "V", "V", "V", "V", "O", "O", "O", "O", "O", "Sr", "Sr", "Sr", "Sr", "Sr", "O", "O", "O", "O", "O", "Tl", "Tl", "Tl", "Tl", "Tl", "Tl", "Tl", "Tl", "Tl", "Tl", "Tl", "Tl", "Tl", "Tl", "Tl", "Tl", "Tl", "Tl", "Tl", "Tl", "Tl", "Tl", "Tl", "Tl", "Tl", "Tl", "Tl", "Tl", "Tl", "Tl", "Tl", "Tl", "Tl", "Tl", "Tl", "Tl", "Tl", "Tl", "Tl", "Tl"], "positions_angstrom": [[-12.087, -5.726, 5.5], [-6.688, -1.908, 5.5], [-6.688, -5.726, 5.5], [-12.087, -9.543, 5.5], [-6.688, 1.91, 5.5], [-13.324, -5.718, 6.653], [-7.924, -1.9, 6.653], [-7.924, -5.718, 6.653], [-13.324, -9.536, 6.653], [-2.525, -1.9, 6.653], [-13.622, -7.637, 6.605], [-8.222, -3.819, 6.605], [-8.222, -7.637, 6.605], [-2.823, -0.001, 6.605], [-8.222, -0.001, 6.605], [-10.813, -7.632, 6.672], [-5.414, -3.814, 6.672], [-10.813, -3.814, 6.672], [-0.014, 0.004, 6.672], [-5.414, 0.004, 6.672], [-12.269, -5.727, 8.088], [-6.87, -1.909, 8.088], [-6.87, -5.727, 8.088], [-12.269, -9.545, 8.088], [-6.87, 1.909, 8.088], [-9.58, -9.544, 7.831], [-9.58, -1.909, 7.831], [-9.58, -5.727, 7.831], [-4.181, 1.909, 7.831], [-4.181, -1.909, 7.831], [-10.817, -5.728, 9.356], [-5.418, -1.91, 9.356], [-5.418, -5.728, 9.356], [-10.817, -9.545, 9.356], [-5.418, 1.908, 9.356], [-10.809, -7.635, 9.327], [-5.41, -3.817, 9.327], [-10.809, -3.817, 9.327], [-0.011, 0.0, 9.327], [-5.41, 0.0, 9.327], [-13.564, -7.636, 9.336], [-8.165, -3.818, 9.336], [-8.165, -7.636, 9.336], [-2.765, 0.0, 9.336], [-8.165, 0.0, 9.336], [-9.449, -9.545, 10.686], [-9.449, -1.909, 10.686], [-9.449, -5.727, 10.686], [-4.049, 1.909, 10.686], [-4.049, -1.909, 10.686], [-12.148, -5.727, 10.686], [-6.749, -1.909, 10.686], [-6.749, -5.727, 10.686], [-12.148, -9.545, 10.686], [-6.749, 1.909, 10.686], [-13.516, -5.726, 12.026], [-8.115, -1.911, 12.034], [-8.114, -5.726, 12.029], [-2.719, 1.91, 12.027], [-2.718, -1.911, 12.032], [-13.502, -7.634, 12.059], [-8.103, -3.819, 12.059], [-8.104, -7.635, 12.058], [-2.703, -0.0, 12.061], [-8.102, -0.002, 12.061], [-10.855, -7.631, 12.027], [-5.454, -3.817, 12.037], [-10.853, -3.811, 12.032], [-0.059, -0.002, 12.028], [-5.457, -0.005, 12.033], [-12.259, -5.725, 13.557], [-6.854, -1.916, 13.554], [-6.856, -5.729, 13.552], [-12.26, -9.543, 13.557], [-6.857, 1.903, 13.556], [-9.543, -9.544, 13.315], [-9.541, -1.913, 13.317], [-9.541, -5.726, 13.32], [-4.146, 1.91, 13.307], [-4.145, -1.911, 13.31], [-10.656, -5.705, 14.715], [-5.236, -1.904, 14.733], [-10.642, -1.895, 14.732], [-10.657, -9.529, 14.71], [-5.244, 1.915, 14.719], [-10.898, -7.637, 14.774], [-5.476, -3.824, 14.777], [-10.889, -3.823, 14.779], [-0.098, -0.002, 14.775], [-5.481, -0.005, 14.776], [-13.507, -7.623, 14.732], [-8.093, -3.817, 14.738], [-8.105, -7.624, 14.731], [-2.702, 0.004, 14.728], [-8.091, -0.005, 14.74], [-9.449, -9.548, 15.957], [-9.41, -1.923, 15.949], [-9.447, -5.742, 15.965], [-4.014, 1.911, 15.934], [-3.99, -1.916, 15.932], [-22.171, -6.829, 18.2], [-19.472, -8.708, 18.421], [-20.154, -12.026, 18.4], [-22.845, -10.136, 18.191], [-23.401, -13.53, 18.205], [-23.834, -17.034, 18.322], [-26.097, -11.604, 18.244], [-26.541, -15.134, 18.082], [-16.144, -7.258, 18.112], [-18.835, -5.32, 18.375], [-20.916, -5.485, 21.116], [-18.158, -7.305, 21.253], [-18.726, -10.744, 21.244], [-21.496, -8.915, 21.136], [-22.065, -12.302, 21.167], [-22.562, -15.688, 21.207], [-24.711, -10.36, 21.184], [-25.273, -13.823, 21.109], [-25.826, -17.274, 21.098], [-28.48, -15.282, 21.232], [-22.112, -6.813, 23.983], [-19.413, -8.722, 23.983], [-19.953, -12.158, 23.983], [-22.652, -10.249, 23.983], [-23.192, -13.686, 23.983], [-23.732, -17.122, 23.983], [-25.892, -11.776, 23.983], [-26.432, -15.213, 23.983], [-16.173, -7.195, 23.983], [-18.873, -5.286, 23.983], [-20.852, -5.159, 26.741], [-18.153, -7.068, 26.741], [-18.693, -10.504, 26.741], [-21.392, -8.595, 26.741], [-21.932, -12.031, 26.741], [-22.472, -15.467, 26.741], [-24.632, -10.122, 26.741], [-25.172, -13.558, 26.741], [-25.712, -16.994, 26.741], [-28.411, -15.085, 26.741]]}, "structure_relaxed_by_DFT": {"cell_angstrom": [[-5.399, 3.818, 0.0], [-10.798, -11.453, 0.0], [0.0, 0.0, 32.241]], "elements": ["O", "O", "O", "O", "O", "V", "V", "V", "V", "V", "O", "O", "O", "O", "O", "Sr", "Sr", "Sr", "Sr", "Sr", "O", "O", "O", "O", "O", "O", "O", "O", "O", "O", "V", "V", "V", "V", "V", "O", "O", "O", "O", "O", "Sr", "Sr", "Sr", "Sr", "Sr", "O", "O", "O", "O", "O", "O", "O", "O", "O", "O", "V", "V", "V", "V", "V", "O", "O", "O", "O", "O", "Sr", "Sr", "Sr", "Sr", "Sr", "O", "O", "O", "O", "O", "O", "O", "O", "O", "O", "V", "V", "V", "V", "V", "O", "O", "O", "O", "O", "Sr", "Sr", "Sr", "Sr", "Sr", "O", "O", "O", "O", "O", "Tl", "Tl", "Tl", "Tl", "Tl", "Tl", "Tl", "Tl", "Tl", "Tl", "Tl", "Tl", "Tl", "Tl", "Tl", "Tl", "Tl", "Tl", "Tl", "Tl", "Tl", "Tl", "Tl", "Tl", "Tl", "Tl", "Tl", "Tl", "Tl", "Tl", "Tl", "Tl", "Tl", "Tl", "Tl", "Tl", "Tl", "Tl", "Tl", "Tl"], "positions_angstrom": [[-12.087, -5.726, 5.5], [-6.688, -1.908, 5.5], [-6.688, -5.726, 5.5], [-12.087, -9.543, 5.5], [-6.688, 1.91, 5.5], [-13.324, -5.718, 6.653], [-7.924, -1.9, 6.653], [-7.924, -5.718, 6.653], [-13.324, -9.536, 6.653], [-2.525, -1.9, 6.653], [-13.622, -7.637, 6.605], [-8.222, -3.819, 6.605], [-8.222, -7.637, 6.605], [-2.823, -0.001, 6.605], [-8.222, -0.001, 6.605], [-10.813, -7.632, 6.672], [-5.414, -3.814, 6.672], [-10.813, -3.814, 6.672], [-0.014, 0.004, 6.672], [-5.414, 0.004, 6.672], [-12.269, -5.727, 8.088], [-6.87, -1.909, 8.088], [-6.87, -5.727, 8.088], [-12.269, -9.545, 8.088], [-6.87, 1.909, 8.088], [-9.58, -9.544, 7.831], [-9.58, -1.909, 7.831], [-9.58, -5.727, 7.831], [-4.181, 1.909, 7.831], [-4.181, -1.909, 7.831], [-10.817, -5.728, 9.356], [-5.418, -1.91, 9.356], [-5.418, -5.728, 9.356], [-10.817, -9.545, 9.356], [-5.418, 1.908, 9.356], [-10.809, -7.635, 9.327], [-5.41, -3.817, 9.327], [-10.809, -3.817, 9.327], [-0.011, 0.0, 9.327], [-5.41, 0.0, 9.327], [-13.564, -7.636, 9.336], [-8.165, -3.818, 9.336], [-8.165, -7.636, 9.336], [-2.765, 0.0, 9.336], [-8.165, 0.0, 9.336], [-9.449, -9.545, 10.686], [-9.449, -1.909, 10.686], [-9.449, -5.727, 10.686], [-4.049, 1.909, 10.686], [-4.049, -1.909, 10.686], [-12.148, -5.727, 10.686], [-6.749, -1.909, 10.686], [-6.749, -5.727, 10.686], [-12.148, -9.545, 10.686], [-6.749, 1.909, 10.686], [-13.512, -5.728, 12.018], [-8.107, -1.914, 12.024], [-8.107, -5.728, 12.019], [-2.716, 1.905, 12.021], [-2.715, -1.917, 12.026], [-13.506, -7.637, 12.047], [-8.105, -3.821, 12.044], [-8.107, -7.637, 12.044], [-2.705, -0.004, 12.052], [-8.103, -0.005, 12.051], [-10.852, -7.627, 12.031], [-5.446, -3.814, 12.046], [-10.849, -3.807, 12.038], [-0.053, 0.001, 12.032], [-5.448, -0.002, 12.041], [-12.261, -5.732, 13.523], [-6.854, -1.924, 13.523], [-6.859, -5.737, 13.516], [-12.258, -9.55, 13.531], [-6.854, 1.896, 13.537], [-9.562, -9.542, 13.295], [-9.555, -1.925, 13.309], [-9.559, -5.73, 13.304], [-4.16, 1.907, 13.293], [-4.157, -1.923, 13.3], [-10.653, -5.677, 14.722], [-5.246, -1.865, 14.751], [-10.644, -1.861, 14.745], [-10.653, -9.5, 14.717], [-5.248, 1.951, 14.729], [-10.918, -7.644, 14.795], [-5.491, -3.85, 14.778], [-10.915, -3.839, 14.79], [-0.1, -0.01, 14.786], [-5.483, -0.024, 14.777], [-13.506, -7.622, 14.701], [-8.088, -3.81, 14.708], [-8.098, -7.619, 14.7], [-2.704, 0.003, 14.704], [-8.091, -0.003, 14.719], [-9.402, -9.557, 15.912], [-9.396, -1.948, 15.926], [-9.416, -5.751, 15.927], [-3.98, 1.886, 15.902], [-3.971, -1.944, 15.908], [-22.111, -6.808, 17.892], [-19.417, -8.668, 18.323], [-20.008, -12.057, 18.336], [-22.656, -10.116, 17.819], [-23.284, -13.455, 17.974], [-23.794, -16.954, 18.21], [-26.024, -11.628, 18.179], [-26.542, -15.152, 17.994], [-16.207, -7.231, 17.947], [-18.869, -5.218, 18.28], [-20.945, -5.456, 20.835], [-18.134, -7.22, 20.989], [-18.693, -10.637, 20.985], [-21.541, -8.893, 20.814], [-22.071, -12.28, 20.868], [-22.527, -15.656, 20.951], [-24.643, -10.273, 20.901], [-25.204, -13.754, 20.808], [-25.796, -17.229, 20.829], [-28.421, -15.236, 20.973], [-22.15, -6.834, 23.565], [-19.45, -8.742, 23.565], [-19.99, -12.178, 23.565], [-22.69, -10.27, 23.565], [-23.23, -13.706, 23.565], [-23.769, -17.142, 23.565], [-25.929, -11.797, 23.565], [-26.469, -15.233, 23.565], [-16.21, -7.215, 23.565], [-18.91, -5.306, 23.565], [-20.89, -5.179, 26.324], [-18.19, -7.088, 26.324], [-18.73, -10.524, 26.324], [-21.43, -8.615, 26.324], [-21.97, -12.051, 26.324], [-22.51, -15.487, 26.324], [-24.669, -10.142, 26.324], [-25.209, -13.578, 26.324], [-25.749, -17.014, 26.324], [-28.449, -15.106, 26.324]]}, "notes_on_the_results": {"known_limit": "There is no Hubbard U, and no spin unless the metal is a magnet, so the oxide's metal ions at the cut face may be poorly described. "}, "run_times": ["search of a film's placings with PET-MAD (140 atoms): 93 s on 16 vCPUs (AMD EPYC).", "r²SCAN+rVV10 relaxation of a slab, 5 runs (40 to 140 atoms): 79 to 484 s each on 16 vCPUs (AMD EPYC, Intel Xeon)."]}